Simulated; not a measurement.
{"formula": "Tl2Te3", "space_group": "Cc", "property": "the gap in a hybrid made for molecules, with unscreened exchange at long range", "method": {"name": "a long-range corrected hybrid, starting from the crystal as relaxed in r²SCAN+rVV10", "program": "dft", "settings": {"hybrid": "LC-wPBE"}, "run_in": "LC-ωPBE", "as_run": ["The DFT code calculated the crystal as relaxed in r²SCAN+rVV10, with no atom moved, in LC-ωPBE, which has no exact exchange at short range and 100% at long range, on PBE."], "in_general": "CAM-B3LYP (Yanai et al., 2004) and LC-ωPBE (Vydrov and Scuseria, 2006) lack a crystal's screening. Spin–orbit coupling and zero-point motion are left out. Allowing for those, in our tests CAM-B3LYP's gaps were 1 to 3 eV too wide in semiconductors and main-group oxides, and LC-ωPBE's 4 to 5, reaching 5 and 7 with partly filled d shells. CAM-B3LYP was within about 1 eV in alkali halides and alkaline-earth fluorides. The DFT code gives the levels and the moments. Our own scripts find the band edges, taking levels between the k-mesh's points from a like hybrid of shorter range.", "caveats": ["Spin–orbit coupling, which is left out, may narrow this gap. In our tests on 202 insulators with thallium, pooled over methods from PBE and r²SCAN to hybrids and G₀W₀, it took 0.15 eV off the gap in the median, and up to 1.0."]}, "notes": ["The DFT code calculated the crystal as relaxed in r²SCAN+rVV10, with no atom moved, in LC-ωPBE, which has no exact exchange at short range and 100% at long range, on PBE."], "structure": {"cell": {"a": 12.005, "b": 6.732, "c": 10.298, "beta": 123}, "sites": [["Tl", "4a", 0, 0.0127, 0], ["Tl", "4a", 0.0747, 0.4112, 0.7403], ["Te", "4a", 0.266, 0.2326, 0.5206], ["Te", "4a", 0.2852, 0.3537, 0.1375], ["Te", "4a", 0.3308, 0.0511, 0.8013]], "relaxed_in": "r²SCAN+rVV10", "starting_structure": "a calculated one from the Materials Project"}, "values": {"band_gap_by_LC-ωPBE_in_eV": 4.33}, "notes_on_the_results": {"notes": ["Band gap (LC-ωPBE): 4.33 eV, indirect, from a point near k = (0.42, 0, −0.56) to a point near k = (0, 0.44, 0). The least direct gap is 4.98 eV, at a point near k = (1, 0.17, 0). Spin–orbit coupling, which is left out, may narrow this gap. In our tests on 202 insulators with thallium, pooled over methods from PBE and r²SCAN to hybrids and G₀W₀, it took 0.15 eV off the gap in the median, and up to 1.0. r²SCAN+rVV10's own gap is 0.51 eV, and its least direct gap is 0.86 eV. Here k is in the reciprocal axes of the conventional cell."]}, "run_times": {"this_calculation": ["LC-ωPBE single point (10 atoms, 48 k-points): 2.0 min on 16 vCPUs (AMD EPYC).", "The DFT code, double-range-separated hybrid single point with band energies (10 atoms, 48 k-points, bands at 12 k-points): 6.9 min on 16 vCPUs (AMD EPYC).", "Together these used 2.4 vCPU-hours."]}}